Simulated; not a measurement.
{"formula": "CsNp(AsO4)2", "space_group": "P-3", "property": "magnetic ordering temperature, exchange couplings and magnons", "method": {"name": "r²SCAN+U (U = 1 eV on Np) fit to collinear orders' energies, with a classical Monte Carlo", "program": "The DFT code and UppASD 6.0.2", "known_error": "Our tests had too few crystals with such spins to give its error."}, "notes": ["These values belong to the calculated collinear order, which may well not be the real one, and another order would have others.", "The couplings are from the energies of collinear orders, with the relaxed crystal held. 6 runs were made, in cells of up to 24 atoms. The k-meshes have 24 to 36 points.", "The Curie–Weiss temperature is much rougher than an ordering temperature, and can have the wrong sign where couplings compete.", "With the same couplings, quantum spins S would have mean-field and Curie–Weiss temperatures (S + 1)/S times as large as these classical ones.", "With a U the couplings and magnons may still be too strong. Classical spins order too low, which can hide that in the temperature.", "The remaining notes are on the crystal's structure and ground state.", "The ground state's moments on neptunium are the spins alone, without the orbital moments that spin–orbit coupling brings. The real moments on neptunium, and their order, may be quite different, or they may vanish.", "With spin–orbit coupling a gap in r²SCAN+U is usually too narrow, so it needn't be nearer the real one than the gap without.", "r²SCAN+U can choose the wrong magnetic order, or give one to a crystal that really has none."], "caution": "Some of these results are doubtful; see the notes after them.", "structure": {"cell": {"a": 5.284, "c": 9.428}, "sites": [["Cs", "1a", 0, 0, 0], ["Np", "1b", 0, 0, 0.5], ["As", "2d", "1/3", "2/3", 0.292], ["O", "2d", "1/3", "2/3", 0.1191], ["O", "6g", 0.0595, 0.3495, 0.364]], "relaxed_in": "r²SCAN+U (U = 1 eV on Np)", "starting_structure": "a calculated one from the Alexandria database"}, "values": {"curie_temperature_K": null}, "ground_state": {"method": "r²SCAN+U", "program": "dft", "energy_above_hull_meV_per_atom": 6, "magnetic_order": "ferromagnetic", "kind_of_order_is_decided_in_this_method": false}, "notes_on_the_results": {"notes": ["Because of the f moments of Np, none of the figures below is given as a value.", "They are fitted to E = −Σ J e·e over pairs of unit vectors, so a positive J favours parallel spins. There are 2 couplings, out to 9.4 Å, which take in those of longer bonds. Of the couplings, 1 is too small to tell from none, and taken as none. The fit has no separate term for one bond within that reach, at 9.15 Å, so its coupling is either missing or taken in by others. The fit misses the energies by 0.00 meV per spin, where those energies span 1.5 meV per spin. The spins are Np 2.0 μB, by the orders' net moments. Spin–orbit coupling is left out, and the functional describes the f moments of Np badly, so what follows may be far from the truth.", "The chief couplings in meV, each with the first atom's number of such neighbours: Np–Np +0.37 (6 at 5.28 Å).", "All of one atom's couplings add up to: Np +2.24 meV.", "In the model this order is stable against every small turn, so no spiral, canting or other order lies lower.", "In a classical Monte Carlo (UppASD) it orders at 4.1 K, against 8.6 K in mean field. In one direction its order has next to no stiffness, since its layers or chains are hardly coupled or since couplings cancel, and a lone layer or chain of such spins never quite orders. So the Monte Carlo's figure is only an estimate: the temperature at which the order spreads across the finite sample that was simulated, or across one of its layers. Whether and where the real crystal orders would depend on its anisotropy and on quantum fluctuations, which are left out. The Curie–Weiss temperature is +8.6 K for these classical spins.", "Magnons, by UppASD's linear spin-wave theory without anisotropy: their band is 3.4 meV wide, and some spins twist almost freely, at least in one direction, so no stiffness is given for the long waves.", "The remaining notes are on the crystal's structure and ground state.", "The magnetic order is undecided, since the lowest states are too close to rank with confidence."]}, "run_times": {"this_property": ["r²SCAN+U single point, 6 runs (24 atoms, spin-polarised): from 14 s to 40 s (both of those: 36 k-points) on 16 vCPUs (Intel Xeon), summing to 2.6 min.", "UppASD, classical Heisenberg Monte Carlo temperature scan with the model's ground state and spin waves (1 spin and 3 couplings per cell, supercells of some thousands of spins): 16 s on 16 vCPUs (Intel Xeon).", "Together these used 46 vCPU-minutes."]}}